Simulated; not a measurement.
{"formula": "AgCu3V4O12", "space_group": "Im-3", "property": "orbital make-up of the electronic states", "method": {"name": "r²SCAN, with Löwdin's projections of the states", "program": "our DFT code", "known_error": "In our tests on 61 crystals, our DFT code and VASP agreed within 0.05 eV on a centre and 1 point on a share nine times in ten, but another choice of orbitals often changes a share by 10 to 60% of itself, and typically moves a centre by 0.1 eV, or by 0.3 for an early metal's d and 0.7 for a metal's p."}, "notes": ["Our DFT code projects the states on free atoms' orbitals, made orthogonal by Löwdin's method, and our own script averages over energy, so counts and shares are approximate.", "A shell's centre is the mean energy of the middle 80% of its filled states, over all its element's atoms, and its marks are the means around their 10% and 90% points. Its count includes its share of the bonds, so a formally empty shell has one too.", "What a shell has below the lowest energy that is counted, as in the 2s bands of N, O and F, is left out, so its count can be short.", "Energies are from the Fermi level, and states are counted down to −12 eV. A shell may have gaps between its marks, so its centre is a mean and needn't be a level. Weight in a distant band can pull a mark far out, and the centre too.", "Densities of states are of both spins, and are converged to about 5%, except beside narrow peaks and in dips. Those at the Fermi level are averaged over about 0.1 eV, so beside a steep edge they take in its tail.", "The rest of the states lies in shells that aren't named, such as most elements' outer s, or in no orbital, as between the atoms. Most metals' empty p shells aren't projected on, so their neighbours' counts and shares take in part of that weight.", "The remaining notes are on the crystal's structure and ground state.", "The measured crystal that matches it was made under high pressure, and may be only metastable at normal pressure.", "r²SCAN binds monovalent Cu in oxides too weakly against divalent Cu and the metal, by about 0.1 eV for each Cu atom in our test against measurement. So it makes Cu₂O unstable against CuO and Cu, though the real one is stable.", "Without a U, r²SCAN can turn an insulating oxide or halide with moments into a metal.", "r²SCAN can give a metal moments that are too large, or that the real one lacks, and can choose the wrong order."], "structure": {"cell": {"a": 7.252}, "sites": [["Ag", "2a", 0, 0, 0], ["Cu", "6b", 0, 0.5, 0.5], ["V", "8c", 0.25, 0.25, 0.25], ["O", "24g", 0, 0.1875, 0.3053]], "relaxed_in": "r²SCAN", "starting_structure": "a measured one from the Crystallography Open Database"}, "values": {"filled_shells": {"Ag 4d": {"electrons_per_atom": 9.9, "centre_eV": -2.21, "lower_mark_eV": -4.4, "upper_mark_eV": -1.2}, "Cu 3d": {"electrons_per_atom": 9.3, "centre_eV": -2.31, "lower_mark_eV": -5.1, "upper_mark_eV": -1.0}, "V 3d": {"electrons_per_atom": 3.0, "centre_eV": -4.22, "lower_mark_eV": -6.8, "upper_mark_eV": -0.4}, "O 2p": {"electrons_per_atom": 4.9, "centre_eV": -4.6, "lower_mark_eV": -6.7, "upper_mark_eV": -1.8}}, "states_at_the_fermi_level_per_eV_per_atom": 0.25, "mean_states_per_eV_per_atom_in_ranges_from_the_fermi_level": {"−1.5 to 0 eV": 0.54, "−0.3 to 0 eV": 0.22, "0 to 0.3 eV": 0.29, "0 to 1.5 eV": 0.49}, "shares_at_the_fermi_level_percent": {"V 3d": 65, "O 2p": 17, "Cu 3d": 15, "Ag 4d": 1, "the rest": 3}, "states_at_the_fermi_level_per_eV_per_atom_of_its_element": {"Ag 4d": 0.037, "Cu 3d": 0.26, "V 3d": 0.82, "O 2p": 0.071}}, "ground_state": {"method": "r²SCAN", "program": "our DFT code", "energy_above_hull_meV_per_atom": 63, "magnetic_order": "ferrimagnetic"}, "notes_on_the_results": {"notes": ["Within 1.5 eV of the Fermi level the density of states, per eV and atom and averaged over about 0.1 eV, is highest (0.99) at −1.40 eV. It stays above half of that from −2.48 to −0.58 eV. Within 1.5 eV of the Fermi level it is lowest (0.21) at −0.15 eV."]}, "run_times": {"this_property": ["Our DFT code, r²SCAN single point with density of states (20 atoms, 7×7×7 k-mesh, 13×13×13 k-mesh for the density of states, spin-polarised): 43 s on 16 vCPUs (AMD EPYC)."]}}